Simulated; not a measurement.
{"formula": "Rh4In3Al", "space_group": "P4/mmm", "property": "electric field gradients and quadrupole couplings", "method": {"name": "r²SCAN", "program": "dft", "known_error": "In our tests on 74 crystals, 83 quadrupole couplings of various elements lay typically 10% from the measured ones, and within 25% four times in five, though small ones can be far off."}, "notes": ["The gradients are for atoms at rest. Vzz is the tensor's principal value of largest size. A coupling is the size of eQVzz/h, for the isotope's tabulated quadrupole moment Q (Stone, IAEA, INDC(NDS)-0833, 2021). A site's number counts its element's sites in the structure's order.", "Spin–orbit coupling is left out, which can move the gradients at and beside In. In our tests it moved some heavy elements' by next to nothing, and Bi's in Bi₂Se₃ by over half."], "caution": "Some of these results are doubtful; see the notes after them.", "structure": {"cell": {"a": 3.068, "c": 13.295}, "sites": [["Rh", "2g", 0, 0, 0.1314], ["Rh", "2g", 0, 0, 0.3912], ["In", "1c", 0.5, 0.5, 0], ["In", "2h", 0.5, 0.5, 0.2589], ["Al", "1d", 0.5, 0.5, 0.5]], "relaxed_in": "r²SCAN", "starting_structure": "a calculated one from the Alexandria database"}, "values": {"sites": {"Rh1": {"Vzz_1e21_V_per_m2": 3.83, "asymmetry": 0.0}, "Rh2": {"Vzz_1e21_V_per_m2": null}, "In1": {"Vzz_1e21_V_per_m2": -3.73, "asymmetry": 0.0, "isotope": "115In", "quadrupole_coupling_size_MHz": 69.6, "highest_NQR_line_MHz": 11.6}, "In2": {"Vzz_1e21_V_per_m2": -2.02, "asymmetry": 0.0, "isotope": "115In", "quadrupole_coupling_size_MHz": 37.6, "highest_NQR_line_MHz": 6.27}, "Al": {"Vzz_1e21_V_per_m2": -0.08, "asymmetry": 0.0, "Vzz_axis": "along c", "isotope": "27Al", "quadrupole_coupling_size_MHz": 0.284, "highest_NQR_line_MHz": 0.085}}}, "ground_state": {"method": "r²SCAN", "program": "dft", "energy_above_hull_meV_per_atom": 16, "magnetic_order": "none"}, "notes_on_the_results": {"notes": ["In 10²¹ V/m², Vzz comes out as −0.26 (asymmetry 0.00) at Rh2. That isn't given as a value, since it changes much with the k-points.", "At Al, a coarser mesh of k-points changes the gradient by 8%.", "By Löwdin's projections, Al's p orbital along the axis of Vzz holds 0.72 electrons, and the two across it 0.70 each on average. These counts move charge from anions to cations, so they compare only between sites with like neighbours, and to about 0.03 electron. In our tests an imbalance of under 0.2 electron followed the gradient poorly.", "At Rh1, In1 and In2, a coarser mesh of k-points may change the gradient by up to a quarter, or by 0.04 × 10²¹ V/m² where it is small."]}, "run_times": {"this_property": ["r²SCAN single point with electric field gradients (8 atoms, 3,136 k-points): 20 s on 16 vCPUs (AMD EPYC).", "r²SCAN single point with electric field gradients (8 atoms, 1,452 k-points): 19 s on 4 vCPUs (AMD EPYC).", "r²SCAN single point (8 atoms, 768 k-points): 13 s on 4 vCPUs (AMD EPYC).", "Together these used 7.5 vCPU-minutes."]}}